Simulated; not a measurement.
{"series": "MoO(OH)* → MoO* + OH*, on the clean faces of conductors", "what_changes": "the face", "about": "These values are gathered from the members' own records, and the series may have further members that aren't given here. A pair of members is compared in the methods that have both. The methods disagree on it if two put it in opposite orders, each by more than any stated margin, and it's otherwise too close to tell if one is within that margin. Signs are counted likewise. A percentage is null where the mean size is within the margin. Agreement between methods doesn't show that they're right.", "quantities": [{"quantity": "the reaction's energy, in eV", "methods_and_checks": ["Plane-wave PAW DFT. rev-vdW-DF2 made the structures and vibrations, from starts that learned potentials proposed, and r²SCAN+rVV10, optB88-vdW and RPBE are single points on those structures. optB88-vdW is close kin to rev-vdW-DF2, so their agreement shows little, and RPBE has no dispersion, so it binds large fragments too weakly. A star marks what is adsorbed. Each fragment is alone in its cell on a clean face, where a film that grows is crowded and rough. Energies are electronic, with no zero-point energy unless they say so. Against 9 binding energies of H, O and small molecules on Ru, Rh and Ir, derived from measurements, the mean absolute error was 0.33 eV (29% of the mean size) in rev-vdW-DF2, 0.49 (43%) in r²SCAN+rVV10, 0.33 (29%) in optB88-vdW and 0.29 (25%) in RPBE. In rev-vdW-DF2, all of them were too strong. RPBE's error is mostly that of NH₃ and two alkanes, which it binds too weakly or not at all. In rev-vdW-DF2, 7 differences between them of over 0.2 eV (0.61 on average) were 25% off, and 100% had the right sign. So rev-vdW-DF2 missed our pass mark (0.2 eV and 25%, with differences under 50% off and 85% right in sign). Trends between faces are barely tested. No measured case had a halogen, a precursor or a large ligand, or was on Mo or a compound. In all 26 whole reactions that were checked against tabulated enthalpies (of metal halides, carbonyls and RuO₄), all four methods put the way from the gaseous precursor to the film too far uphill, by a mean 1.6 to 1.9 eV a molecule (47% to 57% of the mean size). Their spread doesn't show this error, and how it's shared among the steps is unknown."], "members": [{"member": "Mo(110)", "rev-vdW-DF2": 0.18, "r²SCAN+rVV10": 0.1, "optB88-vdW": 0.16, "RPBE": 0.27}, {"member": "Mo(111)", "rev-vdW-DF2": 0.38, "r²SCAN+rVV10": 0.41, "optB88-vdW": 0.36, "RPBE": 0.24}, {"member": "Mo(321)", "rev-vdW-DF2": -0.47, "r²SCAN+rVV10": -0.57, "optB88-vdW": -0.48, "RPBE": -0.57}, {"member": "Mo₃Si(110)", "rev-vdW-DF2": 0.48, "r²SCAN+rVV10": 0.52, "optB88-vdW": 0.47, "RPBE": 0.35}, {"member": "Mo₅Si₃(110)", "rev-vdW-DF2": 0.21, "r²SCAN+rVV10": 0.26, "optB88-vdW": 0.2, "RPBE": 0.05}, {"member": "hexagonal MoSi₂(10-11)", "rev-vdW-DF2": 0.26, "r²SCAN+rVV10": 0.24, "optB88-vdW": 0.24, "RPBE": 0.26}, {"member": "tetragonal MoSi₂(110)", "rev-vdW-DF2": 1.18, "r²SCAN+rVV10": 1.23, "optB88-vdW": 1.2, "RPBE": 1.2}, {"member": "tetragonal MoSi₂(112)", "rev-vdW-DF2": -0.29, "r²SCAN+rVV10": -0.33, "optB88-vdW": -0.29, "RPBE": -0.37}, {"member": "β-Mo₂N(001)", "rev-vdW-DF2": 1.34, "r²SCAN+rVV10": 1.48, "optB88-vdW": 1.33, "RPBE": 1.39}], "agreement": {"margin": 0.05, "all methods but RPBE": {"on_each_member's_sign": {"agree": 9, "disagree": 0}, "on_each_pair's_order": {"agree": 34, "disagree": 0, "too_close_to_tell": 2}}, "all methods": {"on_each_member's_sign": {"agree": 8, "disagree": 0, "too_close_to_tell": 1}, "on_each_pair's_order": {"agree": 31, "disagree": 1, "too_close_to_tell": 4}}, "r²SCAN+rVV10 against rev-vdW-DF2": {"on_each_member's_sign": {"agree": 9, "disagree": 0}, "on_each_pair's_order": {"agree": 34, "disagree": 0, "too_close_to_tell": 2}, "mean_difference": 0.00778, "mean_absolute_difference_as_percent_of_the_mean_size": 11.5, "mean_absolute_difference_in_changes_between_members_as_percent_of_their_mean_size": 12.8}, "optB88-vdW against rev-vdW-DF2": {"on_each_member's_sign": {"agree": 9, "disagree": 0}, "on_each_pair's_order": {"agree": 34, "disagree": 0, "too_close_to_tell": 2}, "mean_difference": -0.00889, "mean_absolute_difference_as_percent_of_the_mean_size": 2.5, "mean_absolute_difference_in_changes_between_members_as_percent_of_their_mean_size": 1.9}, "RPBE against rev-vdW-DF2": {"on_each_member's_sign": {"agree": 8, "disagree": 0, "too_close_to_tell": 1}, "on_each_pair's_order": {"agree": 31, "disagree": 0, "too_close_to_tell": 5}, "mean_difference": -0.05, "mean_absolute_difference_as_percent_of_the_mean_size": 16.1, "mean_absolute_difference_in_changes_between_members_as_percent_of_their_mean_size": 15.9}}}, {"quantity": "the barrier, as the rise from the reactants to the highest of them, the top and the products, in eV", "methods_and_checks": ["Plane-wave PAW DFT. rev-vdW-DF2 made the structures and vibrations, from starts that learned potentials proposed, and r²SCAN+rVV10, optB88-vdW and RPBE are single points on those structures. optB88-vdW is close kin to rev-vdW-DF2, so their agreement shows little, and RPBE has no dispersion, so it binds large fragments too weakly. A star marks what is adsorbed. Each fragment is alone in its cell on a clean face, where a film that grows is crowded and rough. Energies are electronic, with no zero-point energy unless they say so. Against 15 barriers of small molecules on Ru, Rh, Ir and NiAl, derived from measurements (three are those of functionals that match molecular beams, one of them RPBE), the mean absolute error was 0.41 eV (46% of the mean size) in rev-vdW-DF2, 0.50 (55%) in r²SCAN+rVV10, 0.35 (39%) in optB88-vdW and 0.16 (18%) in RPBE. On average rev-vdW-DF2 put the 7 from the gas 0.56 eV (77%) too low, the 5 splittings on the surface 0.29 eV (31%) too low and the 3 recombinations 0.28 eV (22%) too high. In rev-vdW-DF2, 29 differences between them of over 0.2 eV (0.87 on average) were 58% off, and 86% had the right sign. So rev-vdW-DF2 missed our pass mark (0.2 eV and 25%, with differences under 50% off and 85% right in sign). RPBE met it. Trends between faces are barely tested. No measured case had a halogen, a precursor or a large ligand, or was on Mo or a silicide. In all 26 whole reactions that were checked against tabulated enthalpies (of metal halides, carbonyls and RuO₄), all four methods put the way from the gaseous precursor to the film too far uphill, by a mean 1.6 to 1.9 eV a molecule (47% to 57% of the mean size). Their spread doesn't show this error, and how it's shared among the steps is unknown."], "members": [{"member": "Mo(110)", "rev-vdW-DF2": 0.5, "r²SCAN+rVV10": 0.5, "optB88-vdW": 0.49, "RPBE": 0.53}, {"member": "Mo(111)", "note": "In DFT a rough band between a minimum of the reactants and one of the products showed no saddle above both, so the top is the highest minimum on it.", "rev-vdW-DF2": 0.67, "r²SCAN+rVV10": 0.78, "optB88-vdW": 0.65, "RPBE": 0.42}, {"member": "Mo(321)", "rev-vdW-DF2": 0.59, "r²SCAN+rVV10": 0.59, "optB88-vdW": 0.58, "RPBE": 0.58}, {"member": "Mo₃Si(110)", "RPBE": 0.76}, {"member": "Mo₅Si₃(110)", "note": "On the lowest proposed path DFT couldn't converge this step's saddle, so the barrier is only an estimate, which may be too high or too low.", "rev-vdW-DF2": 0.46, "r²SCAN+rVV10": 0.51, "optB88-vdW": 0.45, "RPBE": 0.42}, {"member": "hexagonal MoSi₂(10-11)", "rev-vdW-DF2": 1.08, "r²SCAN+rVV10": 1.09, "optB88-vdW": 1.1, "RPBE": 0.96}, {"member": "tetragonal MoSi₂(110)", "r²SCAN+rVV10": 1.9, "optB88-vdW": 1.71, "RPBE": 1.73}, {"member": "tetragonal MoSi₂(112)", "rev-vdW-DF2": 0.88, "r²SCAN+rVV10": 0.93, "optB88-vdW": 0.88, "RPBE": 0.9}, {"member": "β-Mo₂N(001)", "rev-vdW-DF2": 1.45, "r²SCAN+rVV10": 1.56, "optB88-vdW": 1.42, "RPBE": 1.45}]}]}